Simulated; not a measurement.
{"formula": "La6Al2GeS14", "space_group": "P3", "property": "band gap under pressure", "method": {"name": "r²SCAN, from cells of slightly less and more volume with the shape and atoms relaxed, at 0 K", "program": "dft", "known_error": "In our tests of r²SCAN on nine mostly stiff crystals without moments, the gap's dE/d ln V was on average 1.0 eV from the measured one and its dE/dP 7 meV per GPa, though a soft crystal's error per GPa can be many times that."}, "notes": ["The remaining notes are on the crystal's structure and ground state.", "The gap in r²SCAN is typically 20 to 30% too narrow, by our tests."], "caution": "Some of these results are doubtful; see the notes after them.", "structure": {"cell": {"a": 10.289, "c": 5.936}, "sites": [["La", "3d", 0.102, 0.2993, 0], ["La", "3d", 0.4598, 0.4321, 0.5129], ["Al", "1a", 0, 0, 0.586], ["Al", "1b", "1/3", "2/3", 0.7409], ["Ge", "1c", "2/3", "1/3", 0.0893], ["S", "1a", 0, 0, 0.2146], ["S", "1c", "2/3", "1/3", 0.7216], ["S", "3d", 0.1026, 0.5805, 0.9676], ["S", "3d", 0.1825, 0.4351, 0.512], ["S", "3d", 0.231, 0.1462, 0.7311], ["S", "3d", 0.4407, 0.1857, 0.2361]], "relaxed_in": "r²SCAN", "starting_structure": "a guess, made by putting other elements into another crystal's structure, and relaxing or resizing it with learned potentials"}, "values": {"gap_slope_with_pressure_meV_per_GPa": null, "gap_slope_with_log_volume_eV": null, "least_direct_gap_slope_with_log_volume_eV": 0.64, "hydrostatic_bulk_modulus_GPa": 60.5}, "ground_state": {"method": "r²SCAN", "program": "dft", "energy_above_hull_meV_per_atom": 1, "band_gap_eV": 2.42, "magnetic_order": "none"}, "notes_on_the_results": {"notes": ["With 2% less and more volume (steps of 0.02 in ln V), and the shape and atoms relaxed, the pressure changes by +1.27 and −1.15 GPa, which is a bulk modulus of 60.5 GPa. Each 1% of volume changes a by 0.26% and c by 0.47%.", "The r²SCAN gap changes by −43 meV when squeezed and by +26 meV when stretched. Those make no single slope, as the bottom of the conduction bands moves to another k-point when stretched. The squeezed side alone gives a dE/d ln V of 2.15 eV and the stretched side 1.30, and neither counts as a result.", "The least direct gap changes by −14 meV when squeezed and by +12 meV when stretched, so its dE/d ln V is 0.64 eV and its dE/dP is −10.5 meV per GPa.", "A slope of under 1 eV in the volume is within the method's error, so even its sign is unsure."]}, "run_times": {"this_property": ["r²SCAN relaxation in a fixed cell, 7 runs (23 atoms, 112 k-points): from 43 s (3 steps) to 82 s (5 steps) on 16 vCPUs (AMD EPYC), summing to 6.6 min.", "r²SCAN single point with band energies, 3 runs (23 atoms, 24 k-points, bands at 28 k-points): 18 to 23 s each on 16 vCPUs (AMD EPYC), summing to 61 s.", "Together these used 2.0 vCPU-hours."]}}